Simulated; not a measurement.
{"formula": "TbTmS2Cl2", "space_group": "Pmm2", "property": "refractive index and optical absorption", "method": {"name": "r²SCAN+rVV10 by independent particles, moved to HSE06's gap, without excitons, local fields, phonons or spin–orbit coupling", "program": "our DFT code", "known_error": "We have no test with 4f electrons held in the core, and in our tests on 54 other crystals with direct gaps over 1.2 eV, it missed the refractive index measured below the gap by 3% on average."}, "notes": ["Local fields would lower the index and the absorption most for light polarised perpendicular to its layers. In our tests on four layered semiconductors, that index less the one within the layers was 0.2 to 0.6 too high, so a large birefringence may be half the real one, and a small one many times too small or of the wrong sign. The 4f electrons of Tb and Tm are held in the core, so every transition from or to them is missing, and the real crystal can absorb light below these onsets.", "The onsets share the error of HSE06's gap. In our tests on six semiconductors with 4f electrons in the core, HSE06's gap was narrower than the measured one, mostly an edge of absorption, by 0.35 eV on average and by up to 0.6.", "The remaining notes are on the crystal's structure and ground state.", "Tb and Tm are calculated as trivalent, with their 4f electrons held in the core, so those moments and levels are left out. Their PAW files are pslibrary's, regenerated with an added f projector that was set by agreement with VASP.", "Tm's empty 4f level may really lie below the conduction band, and narrow the gap.", "The gap in r²SCAN+rVV10 is usually too narrow, unless a real 4f level lies inside it."], "caution": "The crystal's structure or ground state is in some doubt; see the notes after the results.", "values": {"refractive_index_at_long_wavelengths": 2.09, "electronic_permittivity": 4.38, "refractive_index_at_589_nm": 2.17, "refractive_index_at_589_nm_by_polarisation": {"along a": 2.16, "along b": 2.28, "along c": 2.06}, "birefringence_at_long_wavelengths": 0.175, "birefringence_at_589_nm": 0.219, "abbe_number": 20, "onset_of_direct_absorption_at_1_per_μm_eV": 4.38, "onset_above_band_gap_eV": 0.58, "onset_of_direct_absorption_at_10_per_μm_eV": 4.45, "direct_absorption_at_589_nm_per_μm": 0, "efficiency_of_an_ideal_solar_cell_0.5_μm_thick_by_direct_absorption_percent": 0.0}, "structure": {"cell": {"a": 3.957, "b": 5.314, "c": 7.433}, "sites": [["Tb", "1a", 0, 0, 0], ["Tm", "1d", 0.5, 0.5, 0.3101], ["S", "1b", 0, 0.5, 0.0626], ["S", "1c", 0.5, 0, 0.2573], ["Cl", "1b", 0, 0.5, 0.5416], ["Cl", "1c", 0.5, 0, 0.7604]], "relaxed_in": "r²SCAN+rVV10", "starting_structure": "a calculated one from the Open Quantum Materials Database"}, "ground_state": {"method": "r²SCAN+rVV10", "program": "our DFT code", "energy_above_hull_meV_per_atom": 20, "magnetic_order_without_4f_moments": "none"}, "notes_on_the_results": {"notes": ["Every transition is moved up by 0.63 eV, which makes the least direct gap 3.81 eV, as in HSE06. That is also its band gap, to within 0.02 eV.", "The transition across r²SCAN+rVV10's least direct gap, at Γ, is forbidden or nearly so: its Kane energy 2|p|²/m is under 0.01 eV. The first transition at that point whose mean Kane energy is 1 eV or more lies 0.65 eV higher.", "Direct absorption that is under 1 per μm, but can still matter in a thick piece, begins at the least direct gap of 3.81 eV.", "The polarisations' onsets lie close together: their spread, from where one reaches 1 per μm to where all do, is 0.04 eV.", "Up to 11 eV, the mean ε₂, smoothed by 0.1 eV, has peaks of 5.5 at 5.0 eV, 5.1 at 7.0 eV and 6.3 at 8.7 eV.", "The remaining notes are on the crystal's structure and ground state.", "The crystal's relaxation moved far from the starting structure."]}, "run_times": {"this_property": ["Our DFT code, HSE06 single point (6 atoms, 32 k-points): 13 s on 16 vCPUs (Intel Xeon).", "Our DFT code, r²SCAN+rVV10 single point with independent-particle optics (6 atoms, 108 k-points, 63 bands, k·p interpolation between the k-points): 81 s on 4 vCPUs (Intel Xeon).", "Our DFT code, r²SCAN+rVV10 single point with independent-particle optics (6 atoms, 108 k-points, 1 k-point for the optics, 23 empty bands): 21 s on 4 vCPUs (Intel Xeon).", "Together these used 10 vCPU-minutes."]}}